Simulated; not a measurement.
{"formula": "CuSeO3", "space_group": "C2/m", "property": "electric field gradients and quadrupole couplings", "method": {"name": "r²SCAN+U+rVV10 (U = 3 eV on Cu)", "program": "dft", "known_error": "In our tests on 74 crystals, none a known magnet or with a U, 83 quadrupole couplings lay typically 10% from the measured ones, but small ones can be far off, and in four salts with nearly degenerate d orbitals Fe's Mössbauer splittings were mostly 1.6 to 3 times too large."}, "notes": ["The gradients are for atoms at rest. Vzz is the tensor's principal value of largest size. A coupling is the size of eQVzz/h, for the isotope's tabulated quadrupole moment Q (Stone, IAEA, INDC(NDS)-0833, 2021). A site's number counts its element's sites in the structure's order.", "The gradients are those of the magnetic state, whose order, uneven filling of the orbitals or slight distortion can give a site a gradient or an asymmetry that the structure's symmetry forbids. Where it makes a site's atoms differ, the largest is given. An NQR line leaves out the hyperfine field of that order, which would split it.", "The remaining notes are on the crystal's structure and ground state.", "In our tests on ten oxides and oxychlorides of divalent Cu, the gap in r²SCAN with a U missed measured ones by 0.4 eV on average, and was from 1.0 too narrow to 0.4 too wide.", "r²SCAN+U+rVV10 can choose the wrong magnetic order, or give one to a crystal that really has none."], "caution": "Some of these results are doubtful; see the notes after them.", "structure": {"cell": {"a": 6.441, "b": 7.086, "c": 6.939, "beta": 119.48}, "sites": [["Cu", "4e", 0.25, 0.25, 0], ["Se", "4i", 0.1565, 0, 0.3455], ["O", "4i", 0.1386, 0, 0.8783], ["O", "8j", 0.259, 0.1925, 0.2748]], "relaxed_in": "r²SCAN+U+rVV10 (U = 3 eV on Cu)", "starting_structure": "a calculated one from the Alexandria database"}, "values": {"sites": {"Cu": {"Vzz_1e21_V_per_m2": -8.78, "asymmetry": 0.11, "Vzz_axis": "at 88° to its shortest bond (to O)", "isotope": "63Cu", "quadrupole_coupling_size_MHz": 46.7, "highest_NQR_line_MHz": 23.4}, "Se": {"Vzz_1e21_V_per_m2": -37.5, "asymmetry": 0.14}, "O1": {"Vzz_1e21_V_per_m2": -13.6, "asymmetry": 0.91, "isotope": "17O", "quadrupole_coupling_size_MHz": 8.42, "highest_NQR_line_MHz": 2.26}, "O2": {"Vzz_1e21_V_per_m2": 13.9, "asymmetry": 0.11, "isotope": "17O", "quadrupole_coupling_size_MHz": 8.58, "highest_NQR_line_MHz": 2.57}}}, "ground_state": {"method": "r²SCAN+U+rVV10", "program": "dft", "energy_above_hull_meV_per_atom": 27, "magnetic_order": "antiferromagnetic"}, "notes_on_the_results": {"notes": ["Among the atoms of Cu, Vzz lies along 2 different directions.", "By Löwdin's projections, Cu's d orbitals hold 9.28 electrons, and dxy + dx²−y² − (dxz + dyz)/2 − dz² is −0.62, with z along the axis of Vzz. These counts move charge from anions to cations, so they compare only between sites with like neighbours, and to about 0.03 electron. A positive imbalance makes Vzz more positive, but uneven p orbitals, which aren't counted, often outweigh it.", "Where the asymmetry is near 1, Vzz's sign and axis say little.", "The remaining notes are on the crystal's structure and ground state.", "The crystal lies 27 meV per atom above another structure of this formula, one from the Materials Project in space group Pbca.", "The electrons with a U may settle in several states, and this is the lowest that a search found in this cell."]}, "run_times": {"this_property": ["r²SCAN+U+rVV10 single point with electric field gradients (10 atoms, 288 k-points, spin-polarised): 20 s on 16 vCPUs (AMD EPYC).", "r²SCAN+U+rVV10 single point (10 atoms, 288 k-points, spin-polarised): 30 s on 16 vCPUs (AMD EPYC).", "Together these used 13 vCPU-minutes."]}}